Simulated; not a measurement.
{"formula": "PtRhS4", "space_group": "C2/m", "property": "one free layer's structure and bands, and the energy to peel it off the crystal", "method": {"name": "r²SCAN+rVV10", "program": "dft", "known_error": "Layers with moments or a Hubbard U are all but untested against measurement, and in our tests of r²SCAN+rVV10 on others its exfoliation energies lay within the wide scatter of measurements for three crystals and 35% under the one measurement for a fourth, and of gapless layers only graphene has been compared, whose work function it put 0.3 eV too low."}, "notes": ["The layer's values leave out spin–orbit coupling.", "r²SCAN can give a metal moments that the real one lacks, so the layer's may be false, and so may the bands that it has with them.", "The shortest contact between the crystal's layers is S–S.", "The layer was relaxed with about 14 Å of vacuum between its images, keeping its symmetry, and wasn't tested for distortions or unstable vibrations. Its cell is converged to about 0.3% by its stress, with any steps made between relaxations in fixed cells.", "The space group and the ground state are the bulk crystal's, as are the sizes of the errors in the later notes, though their warnings about the method hold for the layer too."], "caution": "Some of these results are doubtful; see the notes after them.", "values": {"exfoliation_energy_meV_per_Å2": 47.6, "exfoliation_energy_meV_per_atom": 172, "layer_band_gap_eV": 0.0, "layer_states_at_fermi_level_per_eV_per_atom": 0.77, "layer_gap_of_one_spin_eV": 1.91, "layer_work_function_eV": 6.4, "layer_magnetic_order": "ferromagnetic", "layer_net_moment_μB_per_formula_unit": 1.0, "layer_thickness_between_outermost_nuclei_Å": 2.52, "layer_strain_when_freed_percent": -1.3, "layer_spacing_in_the_crystal_Å": 4.77, "shortest_contact_between_layers_Å": 3.1}, "structure": {"free_layer": {"layer_group_in_its_standard_setting": "p2/m11", "cell": {"a": 3.482, "b": 6.059, "gamma": 90.0}, "columns": ["element", "x", "y", "height_Å", "moment_within_its_sphere_μB"], "atoms": [["Pt", 0.0, 0.0, 0.0, 0.03], ["Rh", 0.5, 0.5, 0.0, 0.36], ["S", 0.5, 0.1675, -1.262, 0.07], ["S", 0.0, 0.665, -1.251, 0.13], ["S", 0.0, 0.335, 1.251, 0.13], ["S", 0.5, 0.8325, 1.262, 0.07]], "relaxed_in": "r²SCAN+rVV10"}, "bulk_crystal": {"cell": {"a": 11.336, "b": 3.529, "c": 6.136, "beta": 122.66}, "sites": [["Pt", "2a", 0, 0, 0], ["Rh", "2d", 0, 0.5, 0.5], ["S", "4i", 0.1267, 0, 0.4617], ["S", "4i", 0.3734, 0, 0.0436]], "relaxed_in": "r²SCAN+rVV10", "starting_structure": "a calculated one from the Alexandria database"}}, "ground_state": {"method": "r²SCAN+rVV10", "program": "dft", "energy_above_hull_meV_per_atom": 59, "magnetic_order": "none"}, "notes_on_the_results": {"notes": ["The layer is a half-metal, whose Fermi level lies in the gap of one spin.", "Unlike the crystal, the free layer has moments, from a start with parallel spins, which alone was tried."]}, "run_times": {"this_property": ["r²SCAN+rVV10 single point, 11 runs (6 atoms): from 14 s to 53 s (both of those: 2,016 k-points) on 16 vCPUs (Intel Xeon), summing to 4.6 min.", "r²SCAN+rVV10 single point (6 atoms, 144 k-points, cell with vacuum): 27 s on 4 vCPUs (Intel Xeon).", "r²SCAN+rVV10 relaxation in a fixed cell, 5 runs (6 atoms, 144 k-points, spin-polarised, cell with vacuum): from 16 s (4 steps) to 24 s (5 steps) on 16 vCPUs (Intel Xeon), summing to 1.7 min.", "r²SCAN+rVV10 single point with band energies, 3 runs (6 atoms, 144 k-points, spin-polarised, cell with vacuum): from 12 s (bands at 15 k-points) to 35 s (bands at 201 k-points) on 16 vCPUs (Intel Xeon), summing to 77 s.", "Together these used 2.1 vCPU-hours."]}}